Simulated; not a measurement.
{"material": "Re(0001) on AlN(11−20) (wurtzite structure)", "family": "metal films on covalent crystals", "design": {"metal": "Re(0001)", "substrate": "AlN(11-20)"}, "interface": "Re(0001) on AlN(11−20) (wurtzite structure)", "metal_structure": "hcp", "model": "A clean film on a clean face, at 0 K. It is strained to a common cell with at least six of its atoms to a layer, and never to a smaller one or a multiple of that, even where the two lattices match, so it usually meets the face at many different sites. The work of adhesion is the work to part them, or twice the metal's surface energy if that is less. The contact angle follows from it by the Young–Dupré equation.", "method": "r²SCAN+rVV10 with PAW at 450 eV, in the DFT code. The learned potential PET-MAD searched for the face's reconstruction and the film's placing, and DFT relaxed the lowest that it found, with the ceramic's lower half held and the film's outer layers rigid. There is no dipole correction. Each material's crystal and surface energy, and an insulator's band edges, were calculated once beforehand, and aren't among this design's timed runs.", "check_against_measurements": {"summary": "This method failed its check. The work of adhesion was compared with published wetting, mostly read at second hand. Nearly all is of liquid drops, whose works were divided by 0.78, the median ratio of the liquids' measured tensions to the calculated surface energies. On 27 pairs, changes were 0.65 J/m² off, where 0.45 was allowed and predicting none gives 0.61, and the values were 0.7 J/m² too high on average, perhaps because the measured faces were oxidised. Changes of metal on one crystal were 0.44 off, against 0.70, and changes of crystal 0.92, against 0.36. The angle was not scored, and the height and the barrier are unchecked. Only six of the listed crystals were compared, and no film of Sb, Bi or a compound.", "properties": {}}, "known_limit": "The work to part is the strained film's, while the metal's surface energy is the unstrained one. The contact angle, the cap on the work of adhesion and any interface energy therefore mix the two, and may be biased where the strain changes the film's area by over 5%, as it does in this cell. The size of that bias wasn't calculated.", "work_of_adhesion_J_per_m2": 2.29, "work_to_part_J_per_m2": 2.29, "work_to_part_before_sides_relax_J_per_m2": 3.58, "work_to_part_by_PET_MAD_J_per_m2": 1.98, "contact_angle_degrees": 107, "metal_surface_energy_J_per_m2": 3.21, "ceramic_surface_energy_mean_of_both_faces_J_per_m2": 2.71, "first_layer_above_highest_ceramic_atom_angstrom": 2.13, "first_layer_to_nearest_ceramic_atom": {"Re–Al": {"least_angstrom": 2.6, "mean_angstrom": 2.77}, "Re–N": {"least_angstrom": 1.98, "mean_angstrom": 2.66}}, "in_the_top_angstrom_of_a_cell_of_the_bare_face": "2 N and 2 Al", "area_angstrom2": 80.2, "film_principal_strains": [0.0064, -0.066], "angle_as_laid_between_film_shortest_in_plane_bond_and_face_shortest_repeat_degrees": 8.8, "k_mesh": [4, 3, 1], "electron_barrier_with_HSE06_edges_eV": 2.85, "ceramic_HSE06_gap_on_its_mesh_eV": 5.63, "barrier_range_over_the_middle_atoms_eV": 0.18, "barrier_definition": "The bulk's HSE06 conduction edge, lined up on the electrostatic potential at the slab's middle atoms, less the slab's r²SCAN+rVV10 Fermi level. The range is the span of those atoms' line-ups. That span is between single sites of a thin, relaxed slab, and isn't the mean's error. In 173 test designs the innermost atoms alone moved the mean by at most about 0.25 eV.", "bulk_HSE06_and_r2SCAN_edges_seconds_on_16_CPUs": 20, "structure_relaxed_by_PET_MAD": {"cell_angstrom": [[-5.374, 4.973, 0.0], [-5.374, -9.945, 0.0], [0.0, 0.0, 27.711]], "elements": ["Al", "Al", "Al", "Al", "Al", "Al", "N", "N", "N", "N", "N", "N", "Al", "Al", "Al", "N", "N", "N", "Al", "Al", "Al", "N", "N", "N", "Al", "Al", "Al", "N", "N", "N", "Al", "Al", "Al", "N", "N", "N", "Al", "Al", "Al", "Al", "Al", "Al", "N", "N", "N", "N", "N", "N", "Al", "Al", "Al", "Al", "Al", "Al", "N", "N", "N", "N", "N", "N", "Al", "Al", "Al", "N", "N", "N", "Al", "Al", "Al", "N", "N", "N", "Re", "Re", "Re", "Re", "Re", "Re", "Re", "Re", "Re", "Re", "Re", "Re", "Re", "Re", "Re", "Re", "Re", "Re", "Re", "Re", "Re", "Re", "Re", "Re", "Re", "Re", "Re", "Re", "Re", "Re", "Re", "Re", "Re", "Re", "Re", "Re", "Re", "Re", "Re", "Re", "Re", "Re", "Re", "Re", "Re", "Re", "Re", "Re", "Re", "Re", "Re", "Re"], "positions_angstrom": [[-6.111, -5.057, 5.665], [-0.736, -0.084, 5.665], [-6.111, -0.084, 5.665], [-4.64, -7.544, 5.665], [-4.64, 2.401, 5.665], [-4.64, -2.572, 5.665], [-6.269, -1.848, 5.5], [-6.269, -6.821, 5.5], [-6.269, 3.124, 5.5], [-9.856, -4.335, 5.5], [-4.481, 0.638, 5.5], [-4.481, -4.335, 5.5], [-8.949, -4.956, 6.987], [-3.575, 0.017, 6.987], [-3.575, -4.956, 6.987], [-8.956, -1.881, 7.018], [-3.582, 3.092, 7.018], [-3.582, -1.881, 7.018], [-7.175, -2.469, 6.987], [-7.175, -7.442, 6.987], [-1.8, -2.469, 6.987], [-7.168, -4.367, 7.019], [-1.794, 0.606, 7.019], [-7.168, 0.606, 7.019], [-6.27, -4.969, 8.59], [-0.896, 0.004, 8.59], [-6.27, 0.004, 8.59], [-6.27, -1.894, 8.59], [-6.27, -6.867, 8.59], [-6.27, 3.078, 8.59], [-4.479, -7.456, 8.59], [-4.479, 2.49, 8.59], [-4.479, -2.483, 8.59], [-9.853, -4.38, 8.59], [-4.479, 0.592, 8.59], [-4.479, -4.38, 8.59], [-8.963, -4.97, 10.143], [-3.559, 0.003, 10.109], [-3.594, -4.979, 10.112], [-7.178, -2.5, 10.12], [-7.163, -7.452, 10.138], [-1.787, -2.483, 10.128], [-8.969, -1.905, 10.154], [-3.587, 3.075, 10.18], [-3.575, -1.89, 10.16], [-7.174, -4.394, 10.17], [-1.771, 0.596, 10.15], [-7.18, 0.594, 10.116], [-6.288, -4.966, 11.739], [-0.883, -0.001, 11.71], [-6.252, -0.031, 11.604], [-4.475, -7.44, 11.737], [-4.471, 2.466, 11.737], [-4.502, -2.484, 11.701], [-6.267, -1.906, 11.676], [-6.272, -6.859, 11.727], [-6.241, 3.089, 11.702], [-9.84, -4.38, 11.744], [-4.494, 0.582, 11.647], [-4.525, -4.352, 11.636], [-8.975, -5.027, 13.254], [-3.624, -0.007, 13.146], [-3.582, -4.901, 13.104], [-8.896, -1.764, 13.15], [-3.583, 3.013, 13.365], [-3.61, -1.941, 13.295], [-7.194, -2.453, 13.19], [-7.141, -7.525, 13.216], [-1.792, -2.478, 13.184], [-7.17, -4.359, 13.344], [-1.883, 0.574, 13.157], [-7.154, 0.612, 13.063], [-11.306, 0.011, 15.178], [-8.758, -1.289, 15.331], [-11.637, 2.754, 15.621], [-13.285, -1.665, 15.574], [-10.793, -2.717, 15.562], [-13.645, 1.05, 15.52], [-12.721, -4.399, 15.306], [-10.369, -5.446, 15.588], [-14.892, -5.844, 15.464], [-12.412, -7.064, 15.736], [-15.34, -3.106, 15.263], [-14.644, -8.399, 15.324], [-12.01, -9.61, 14.961], [-12.678, -0.155, 17.648], [-10.186, -1.256, 17.68], [-13.156, 2.573, 17.689], [-14.778, -1.687, 17.731], [-12.269, -2.85, 17.69], [-9.802, -3.98, 17.726], [-14.344, -4.34, 17.532], [-11.898, -5.483, 17.758], [-16.42, -5.862, 17.766], [-14.009, -7.005, 17.786], [-11.411, -8.221, 17.774], [-10.624, 1.344, 17.656], [-13.487, -9.655, 17.37], [-11.173, -0.033, 19.986], [-8.692, -1.18, 19.986], [-11.586, 2.645, 19.986], [-13.24, -1.563, 19.986], [-10.759, -2.71, 19.986], [-13.653, 1.115, 19.986], [-12.826, -4.24, 19.986], [-10.346, -5.388, 19.986], [-14.893, -5.77, 19.986], [-12.413, -6.918, 19.986], [-15.307, -3.093, 19.986], [-14.48, -8.448, 19.986], [-12.0, -9.596, 19.986], [-12.688, -0.16, 22.211], [-10.208, -1.308, 22.211], [-13.102, 2.517, 22.211], [-14.756, -1.69, 22.211], [-12.275, -2.838, 22.211], [-9.794, -3.985, 22.211], [-14.342, -4.368, 22.211], [-11.862, -5.515, 22.211], [-16.409, -5.898, 22.211], [-13.929, -7.046, 22.211], [-11.448, -8.193, 22.211], [-10.621, 1.37, 22.211], [-13.515, -9.723, 22.211]]}, "structure_relaxed_by_DFT": {"cell_angstrom": [[-5.374, 4.973, 0.0], [-5.374, -9.945, 0.0], [0.0, 0.0, 27.711]], "elements": ["Al", "Al", "Al", "Al", "Al", "Al", "N", "N", "N", "N", "N", "N", "Al", "Al", "Al", "N", "N", "N", "Al", "Al", "Al", "N", "N", "N", "Al", "Al", "Al", "N", "N", "N", "Al", "Al", "Al", "N", "N", "N", "Al", "Al", "Al", "Al", "Al", "Al", "N", "N", "N", "N", "N", "N", "Al", "Al", "Al", "Al", "Al", "Al", "N", "N", "N", "N", "N", "N", "Al", "Al", "Al", "N", "N", "N", "Al", "Al", "Al", "N", "N", "N", "Re", "Re", "Re", "Re", "Re", "Re", "Re", "Re", "Re", "Re", "Re", "Re", "Re", "Re", "Re", "Re", "Re", "Re", "Re", "Re", "Re", "Re", "Re", "Re", "Re", "Re", "Re", "Re", "Re", "Re", "Re", "Re", "Re", "Re", "Re", "Re", "Re", "Re", "Re", "Re", "Re", "Re", "Re", "Re", "Re", "Re", "Re", "Re", "Re", "Re", "Re", "Re"], "positions_angstrom": [[-6.111, -5.057, 5.665], [-0.736, -0.084, 5.665], [-6.111, -0.084, 5.665], [-4.64, -7.544, 5.665], [-4.64, 2.401, 5.665], [-4.64, -2.572, 5.665], [-6.269, -1.848, 5.5], [-6.269, -6.821, 5.5], [-6.269, 3.124, 5.5], [-9.856, -4.335, 5.5], [-4.481, 0.638, 5.5], [-4.481, -4.335, 5.5], [-8.949, -4.956, 6.987], [-3.575, 0.017, 6.987], [-3.575, -4.956, 6.987], [-8.956, -1.881, 7.018], [-3.582, 3.092, 7.018], [-3.582, -1.881, 7.018], [-7.175, -2.469, 6.987], [-7.175, -7.442, 6.987], [-1.8, -2.469, 6.987], [-7.168, -4.367, 7.019], [-1.794, 0.606, 7.019], [-7.168, 0.606, 7.019], [-6.27, -4.969, 8.59], [-0.896, 0.004, 8.59], [-6.27, 0.004, 8.59], [-6.27, -1.894, 8.59], [-6.27, -6.867, 8.59], [-6.27, 3.078, 8.59], [-4.479, -7.456, 8.59], [-4.479, 2.49, 8.59], [-4.479, -2.483, 8.59], [-9.853, -4.38, 8.59], [-4.479, 0.592, 8.59], [-4.479, -4.38, 8.59], [-8.966, -4.964, 10.151], [-3.556, 0.002, 10.115], [-3.59, -4.979, 10.117], [-7.18, -2.494, 10.13], [-7.159, -7.45, 10.142], [-1.788, -2.482, 10.131], [-8.969, -1.903, 10.151], [-3.58, 3.078, 10.156], [-3.574, -1.888, 10.137], [-7.179, -4.388, 10.15], [-1.768, 0.598, 10.149], [-7.176, 0.595, 10.111], [-6.288, -4.953, 11.721], [-0.869, 0.007, 11.72], [-6.242, -0.031, 11.608], [-4.474, -7.426, 11.755], [-4.47, 2.462, 11.708], [-4.499, -2.485, 11.685], [-6.272, -1.898, 11.671], [-6.274, -6.848, 11.711], [-6.234, 3.093, 11.672], [-9.828, -4.366, 11.746], [-4.478, 0.574, 11.65], [-4.527, -4.352, 11.614], [-8.954, -5.008, 13.286], [-3.591, -0.048, 13.167], [-3.627, -4.864, 13.136], [-8.935, -1.752, 13.21], [-3.575, 3.029, 13.294], [-3.579, -1.956, 13.233], [-7.183, -2.405, 13.242], [-7.151, -7.504, 13.219], [-1.77, -2.456, 13.187], [-7.154, -4.329, 13.315], [-1.85, 0.593, 13.181], [-7.177, 0.62, 13.047], [-11.29, 0.26, 15.134], [-8.75, -1.025, 15.478], [-11.636, 2.955, 15.644], [-13.285, -1.43, 15.634], [-10.817, -2.447, 15.527], [-13.685, 1.292, 15.6], [-12.762, -4.204, 15.394], [-10.4, -5.202, 15.626], [-14.924, -5.483, 15.679], [-12.333, -7.018, 15.793], [-15.344, -2.844, 15.082], [-14.665, -8.116, 15.251], [-11.99, -9.503, 14.932], [-12.703, 0.107, 17.649], [-10.224, -1.0, 17.654], [-13.166, 2.824, 17.748], [-14.82, -1.429, 17.699], [-12.28, -2.604, 17.688], [-9.834, -3.714, 17.724], [-14.38, -4.049, 17.67], [-11.951, -5.236, 17.759], [-16.481, -5.62, 17.822], [-14.028, -6.77, 17.81], [-11.439, -7.968, 17.894], [-10.645, 1.61, 17.684], [-13.501, -9.374, 17.42], [-11.189, 0.198, 20.045], [-8.709, -0.95, 20.045], [-11.603, 2.876, 20.045], [-13.256, -1.332, 20.045], [-10.776, -2.48, 20.045], [-13.67, 1.345, 20.045], [-12.843, -4.01, 20.045], [-10.362, -5.157, 20.045], [-14.91, -5.54, 20.045], [-12.43, -6.687, 20.045], [-15.324, -2.862, 20.045], [-14.497, -8.217, 20.045], [-12.016, -9.365, 20.045], [-12.705, 0.07, 22.27], [-10.225, -1.077, 22.27], [-13.119, 2.748, 22.27], [-14.772, -1.46, 22.27], [-12.292, -2.607, 22.27], [-9.811, -3.755, 22.27], [-14.359, -4.137, 22.27], [-11.878, -5.285, 22.27], [-16.426, -5.667, 22.27], [-13.945, -6.815, 22.27], [-11.465, -7.962, 22.27], [-10.638, 1.6, 22.27], [-13.532, -9.492, 22.27]]}, "run_times": ["search of a film's placings with PET-MAD (124 atoms): 171 s on 16 vCPUs (Intel Xeon).", "r²SCAN+rVV10 relaxation of a slab, 5 runs (52 to 124 atoms): 48 to 662 s each on 16 vCPUs (AMD EPYC, Intel Xeon).", "r²SCAN+rVV10 levels of a slab (124 atoms): 98 s on 16 vCPUs (AMD EPYC)."]}